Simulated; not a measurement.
{"formula": "Sr2CuO3", "space_group": "Immm", "property": "lattice thermal conductivity", "of": {"temperature_K": 300}, "method": {"name": "the phonons' Boltzmann equation with three-phonon, four-phonon and isotope scattering but none by spins, and wave-like tunnelling between branches, on forces from r²SCAN", "program": "The DFT code, phono3py 4.13 and FourPhonon 1.3, with our own scripts for the force constants", "known_error": "In our test of r²SCAN near 300 K on 44 crystals that are bonded in three dimensions, it lay typically 13% above single crystals' measured values and 50% above polycrystals', and one in ten was off by a factor of 2. None of those was a metal or a magnet, or held hydrogen."}, "notes": ["The conductivity is a mean over directions, for the perfect lattice as it is at 0 K, whether or not that survives to this temperature.", "The force constants were fitted to the forces in 76 randomly displaced supercells, with Born charges found by perturbation theory with PBEsol+U, on the crystal as relaxed in that.", "The strongest bonds set the cubic forces' share, which says little of a loosely held atom.", "The carriers' medians are weighted by the heat that each mode carries, and that of the free path needn't be the product of the other two. These medians follow whichever modes still carry the heat, so more scattering can raise them.", "Branches are counted from the lowest at each wavevector.", "The phonons' mesh has 1,950 wavevectors, and a listed mode's share of the heat is that of all its equivalent wavevectors together. The modes nearest Γ also stand for the longer waves that the mesh misses, so their shares, and those of the lowest frequencies, depend on the mesh.", "Tunnelling between branches is in the conductivity, and is left out of the shares of the heat and of the medians. Tunnelling isn't calculated again for any figure in grains, with one isotope or without four-phonon scattering.", "The grains' walls are taken to scatter every phonon.", "The heat capacity and the diffusivity too are the vibrations' alone.", "Wavevectors q are in the reciprocal axes of the conventional cell.", "The remaining notes are on the crystal's structure and ground state.", "r²SCAN can choose the wrong magnetic order, or give one to a crystal that really has none."], "caution": "The crystal's structure or ground state is in some doubt; see the notes after the results.", "structure": {"cell": {"a": 3.51, "b": 3.915, "c": 12.639}, "sites": [["Sr", "4i", 0, 0, 0.3528], ["Cu", "2a", 0, 0, 0], ["O", "2d", 0.5, 0, 0.5], ["O", "4i", 0, 0, 0.1544]], "relaxed_in": "r²SCAN", "starting_structure": "a measured one from the Crystallography Open Database"}, "values": {"conductivity_W_per_m_K": 8.9, "conductivity_by_axis_W_per_m_K": {"a": 7.5, "b": 10, "c": 8.8}, "isotopically_pure_conductivity_W_per_m_K": 8.9, "conductivity_in_100_nm_grains_W_per_m_K": 5.8, "lattice_thermal_diffusivity_mm2_per_s": 3.6, "isochoric_heat_capacity_MJ_per_m3_K": 2.46, "heat_carriers": {"median_free_path_nm": 36, "median_speed_km_per_s": 3.2, "median_lifetime_ps": 9.8, "percent_of_heat_capacity_that_carries_half_the_heat": 1.2}, "frequency_below_which_heat_is_carried_cm-1": {"50%": 75, "90%": 212}, "percent_of_heat_by_frequency_cm-1": {"0 to 50": 31, "50 to 100": 34, "100 to 150": 19, "150 to 200": 6, "200 to 250": 4, "250 to 300": 3, "over 300": 5}, "percent_of_heat_by_branch": {"1": 18, "2": 36, "3": 23, "4": 4, "5": 5, "6": 2, "7 to 18": 14}, "modes_that_carry_the_most_heat": [{"branch": 2, "at": "q = (0, 0, 1/5)", "equivalent_wavevectors": 2, "frequency_cm-1": 20, "speed_km_per_s": 3.7, "lifetime_ps": 480, "percent_of_heat": 5.7}, {"branch": 2, "at": "q = (0, 1/13, 0)", "equivalent_wavevectors": 2, "frequency_cm-1": 24, "speed_km_per_s": 3.8, "lifetime_ps": 240, "percent_of_heat": 4.0}, {"branch": 3, "at": "q = (0, 1/13, 1/5)", "equivalent_wavevectors": 4, "frequency_cm-1": 54, "speed_km_per_s": 6.3, "lifetime_ps": 32, "percent_of_heat": 2.3}, {"branch": 3, "at": "q = (1/15, 0, 0)", "equivalent_wavevectors": 2, "frequency_cm-1": 34, "speed_km_per_s": 5.3, "lifetime_ps": 61, "percent_of_heat": 1.9}, {"branch": 3, "at": "q = (1/15, 1/13, 1/5)", "equivalent_wavevectors": 8, "frequency_cm-1": 61, "speed_km_per_s": 5.7, "lifetime_ps": 16, "percent_of_heat": 1.7}, {"branch": 2, "at": "q = (1/15, 1/13, 0)", "equivalent_wavevectors": 4, "frequency_cm-1": 32, "speed_km_per_s": 3.4, "lifetime_ps": 68, "percent_of_heat": 1.5}, {"branch": 3, "at": "q = (1/15, 0, 1/5)", "equivalent_wavevectors": 4, "frequency_cm-1": 45, "speed_km_per_s": 5.4, "lifetime_ps": 28, "percent_of_heat": 1.5}, {"branch": 3, "at": "q = (0, 1/13, 0)", "equivalent_wavevectors": 2, "frequency_cm-1": 40, "speed_km_per_s": 6.1, "lifetime_ps": 33, "percent_of_heat": 1.4}], "heat_capacity_weighted_anharmonic_linewidth_percent_of_frequency": 2.3, "cubic_forces_at_classical_thermal_displacements_percent_of_harmonic": 17, "four_phonon_percent_of_heat_carrying_phonons_scattering": 5, "tunnelling_percent_of_conductivity": 3}, "ground_state": {"method": "r²SCAN", "program": "dft", "energy_above_hull_meV_per_atom": 0, "magnetic_order": "antiferromagnetic"}, "notes_on_the_results": {"notes": ["The forces are those of its antiferromagnetic order at 0 K. Its spins then have less symmetry than the crystal, so the fit averages the force constants over their domains, and misses the harmonic forces by 1.2%. Heat that the spins carry is left out, and so is their scattering of phonons. In our test at 300 K, MnF₂, MnO and MnTe, and NiO and Fe₂O₃ with a U, came out at 0.7 to 1.4 times their measured conductivities, but Cr₂O₃ at 3.4 times.", "The conductivity would be 5% higher without four-phonon scattering, and 1% lower in the relaxation-time approximation.", "Our own correction for the longest sound waves, which phono3py's mesh samples poorly, gives 11% of the conductivity.", "A separate calculation of its harmonic spectrum, by frozen waves, found no imaginary mode at its own wavevectors.", "The remaining notes are on the crystal's structure and ground state.", "Without a U, the gap in r²SCAN of a compound with moments on an open d shell can be several times too narrow."]}, "run_times": {"this_property": ["Drawing of randomly displaced supercells: 1 s on 4 vCPUs (AMD EPYC).", "r²SCAN single point, 80 runs (spin-polarised): from 25 s (36 atoms, 16 k-points) to 5.2 min (60 atoms, 16 k-points) on 16 vCPUs, summing to 1.9 h.", "PBEsol+U single point, 5 runs (12 atoms, spin-polarised): from 5 s (32 k-points, light settings) to 19 s (240 k-points) on 4 vCPUs (AMD EPYC), summing to 51 s.", "PBEsol+U search for the lowest filling of the orbitals, 2 runs (12 atoms, 20 k-points, spin-polarised, light settings): 3 to 8 s each on 4 vCPUs.", "PBEsol+U relaxation (12 atoms, 60 k-points, spin-polarised, 8 steps): 26 s on 16 vCPUs (AMD EPYC).", "PBEsol+U single point with band energies, 3 runs (12 atoms, 240 k-points, spin-polarised): from 11 s (bands at 30 k-points) to 18 s (bands at 42 k-points) on 16 vCPUs, summing to 45 s.", "PBEsol+U DFPT permittivity and Born charges with their ground state (12 atoms, 135 k-points, 240-point k-mesh for the field's response in a reduced basis, spin-polarised): 6.5 min on 16 vCPUs (AMD EPYC).", "phono3py and FourPhonon, phonon Boltzmann transport with three-phonon scattering and randomly sampled four-phonon processes, after a fit of force constants to given forces (6 atoms, 1,950 three-phonon q-points): 4.1 min on 16 vCPUs (Intel Xeon).", "Together these used 34 vCPU-hours."]}}